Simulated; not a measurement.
{"formula": "BaSrCoO4", "space_group": "P2_1/m", "property": "Bader charges", "method": {"name": "r²SCAN+U (U = 2.3 eV on Co), with Bader's analysis of the density", "program": "our DFT code", "known_error": "In our tests on over 100 crystals, our DFT code's and VASP's mean charges of an element differed by 0.01 e in the median, and by about 0.3 e at most, in perchlorates, where our DFT code's match a calculation with all the electrons."}, "notes": ["A Bader charge is not an oxidation state: in a salt it's usually smaller, and in an alloy it also counts how the atoms share the space.", "Our own script averages the atoms' charges, and gives any maximum of the density on a bond between two like atoms of a non-metal or metalloid to those atoms.", "The remaining notes are on the crystal's structure and ground state.", "In our tests on oxides, the gap in r²SCAN with a U missed measured ones by 0.5 eV on average, and was about as often too wide as too narrow.", "r²SCAN+U can choose the wrong magnetic order, or give one to a crystal that really has none."], "values": {"mean_charges_e": {"Ba": 1.61, "Sr": 1.61, "Co": 1.64, "O": -1.21}, "mean_basin_volumes_Å3": {"Ba": 25.0, "Sr": 16.7, "Co": 8.7, "O": 16.7}}, "structure": {"cell": {"a": 5.803, "b": 5.835, "c": 7.318, "beta": 108.9}, "sites": [["Ba", "2e", 0.2086, 0.25, 0.428], ["Sr", "2e", 0.2988, 0.25, 0.961], ["Co", "2e", 0.7378, 0.25, 0.8078], ["O", "2e", 0.9116, 0.25, 0.0573], ["O", "2e", 0.9333, 0.25, 0.6614], ["O", "4f", 0.4695, 0.5119, 0.2428]], "relaxed_in": "r²SCAN+U (U = 2.3 eV on Co)", "starting_structure": "a calculated one from the Alexandria database"}, "ground_state": {"method": "r²SCAN+U", "program": "our DFT code", "energy_above_hull_meV_per_atom": 50, "magnetic_order": "antiferromagnetic"}, "run_times": {"this_property": ["Our DFT code, r²SCAN+U single point with Bader charges (28 atoms, 100 k-points, spin-polarised): 56 s on 16 vCPUs (AMD EPYC)."]}}